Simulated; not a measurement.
{"molecule": "GeEtCl3", "what": "The cross section and rate for the ionisation of trichloro(ethyl)germane by electrons, with its polarisability, in the gas", "formula": "C2H5Cl3Ge", "ligands": {"Et": "ethyl"}, "about": "Each species is calculated as one molecule in vacuum, in its lowest form found. Molecules are chosen to fill series, and some have never been made.", "series": ["The ions of MEtCl3, in the gas", "The ions of GeCl3X, in the gas", "The ions of GeEtX3, in the gas", "The ions of GeEt₄₋ₙClₙ, in the gas", "The ions of GeEtClₙ, in the gas"], "method": {"structure": "The lowest form found of the neutral, a singlet, from starts that the learned potential OrbMol-v2 proposed. It was relaxed in ωB97X-D3(BJ), in PySCF.", "cross_section": "The binary-encounter-Bethe (BEB) model of Kim and Rudd (Phys. Rev. A 50, 3954), a formula with no fitted constant, on the binding and kinetic energies of Hartree–Fock orbitals from PySCF 2.15.1. Those are in def2-TZVP. The level with the largest share (96%) of the orbital that ωB97X-D3(BJ)'s ion lacks is moved to ωB97M-V's vertical ionisation energy, as is any that lies above that, and the others keep Hartree–Fock's energies, which are often too deep. The rates depend strongly on those levels, so they're rougher than the peak. It's the total over all the ions that a collision gives, but leaves out excitation followed by autoionisation. Orbitals of like energies are listed together. Atoms beyond Ne have that basis uncontracted, and SBKJC core potentials, after Huo and Kim (Chem. Phys. Lett. 319, 576). Ionisation from those cores is left out.", "on_G₀W₀'s_levels": "The same sum, on ωB97X-D3(BJ)'s orbitals in that basis, with their binding energies from PySCF's G₀W₀ (density-fitted, by analytic continuation), and with no level moved. Each estimates a band of the photoelectron spectrum, without spin–orbit coupling, though beyond about 20 eV a real band often breaks up into satellites. Levels that DFT puts deeper than 40 eV only keep DFT's energies, and are marked so. A level's make-up is Löwdin's, in the free atoms' orbitals.", "dipole_and_polarisability": "ωB97M-V without its VV10 term, in PySCF, with all electrons in x2c-TZVPPall and diffuse functions. The polarisability is the electronic part alone, from the dipole in small static fields."}, "checks_against_measurements": ["On 13 measured peak cross sections of main-group molecules (etchants, CO2 and halides of Si, Ga, Ge and Sn), BEB on Hartree–Fock's levels is off by a mean of 1.54 Å² (20.6%), and it misses the limits that were set beforehand (20% in values, 50% in their differences, and 85% of those with the right sign). Its mean signed error is -9.8%, and its largest is 3.71 Å². Its differences between related molecules are 38% off, and 10 of the 11 that are clearly not zero have the right sign. On those 13, BEB on G₀W₀'s levels is off by 22.7%, and misses the limits too. On 7 more (alcohols, oxides of nitrogen and C2H2), which are too few to judge, the two are off by 12.5% and 20.6%, or 16.1% and 19.5% with a rough value for SiMe4.", "The rates, and the cross sections away from the peak, aren't checked.", "On 240 measured photoelectron bands up to 20 eV, of 50 small closed-shell molecules with no metal (matched in order), G₀W₀ is off by a mean of 0.24 eV (1.6%) and at most 1.0 eV, which passes the limit of 3% that was set beforehand. On 58 measured first bands of closed shells, many with heavy atoms, G₀W₀ is off by a mean of 0.15 eV (1.3%) and at most 0.5 eV, which passes the limit of 3% that was set beforehand. Radicals' aren't checked.", "On 16 measured polarisabilities (of hydrides, halides, three metallocenes and OsO4), ωB97M-V is off by a mean of 0.31 Å³ (3.6%), which passes the limit of 6% that was set beforehand, as do its trends. It had no case like this one, so this counts as unchecked."], "vertical_ionisation_energy_eV": {"ωB97M-V": 11.01, "PBE0-D3(BJ)": 10.68, "r²SCAN-D4": 10.43, "B2GP-PLYP-D3(BJ)": 10.97, "CCSD(T)": 11.14}, "Hartree–Fock_orbitals_[binding_eV,kinetic_eV,electrons]": [[11.9, 27.5, 2, "moved to the ionisation energy"], [12.6, 24.3, 6], [13.3, 22.8, 4], [14.1, 23.1, 2], [14.2, 27.5, 2], [14.7, 26.2, 2], [15.0, 22.1, 2], [15.3, 26.2, 2], [16.6, 23.9, 2], [17.5, 23.9, 2], [19.3, 18.5, 2], [23.9, 32.3, 2], [28.7, 33.5, 2], [29.6, 14.7, 4], [30.8, 12.9, 2], [306.2, 435.9, 4]], "BEB_cross_section_Å²": {"12 eV": 0.112, "15 eV": 1.49, "20 eV": 5.53, "30 eV": 11.3, "50 eV": 16.0, "70 eV": 16.9, "100 eV": 16.3, "200 eV": 12.7, "500 eV": 7.31, "1000 eV": 4.39}, "its_peak": {"eV": 72, "Å²": 16.9}, "BEB_rate_coefficient_for_Maxwellian_electrons_m³_per_s": {"kT = 2 eV": {"value": 2.1e-16, "with_the_methods'_highest_and_lowest_ionisation_energies": [2e-16, 2.4e-16]}, "kT = 3 eV": {"value": 2.3e-15, "with_the_methods'_highest_and_lowest_ionisation_energies": [2.3e-15, 2.5e-15]}, "kT = 5 eV": {"value": 1.9e-14, "with_the_methods'_highest_and_lowest_ionisation_energies": [1.8e-14, 1.9e-14]}, "kT = 10 eV": {"value": 1.1e-13, "with_the_methods'_highest_and_lowest_ionisation_energies": [1.1e-13, 1.1e-13]}}, "on_G₀W₀'s_levels": {"G₀W₀_levels_[binding_eV,kinetic_eV,electrons,make-up]": [[11.3, 28.0, 2, "51% Cl 3p, 34% C 2p"], [11.9, 24.6, 6, "99% Cl 3p"], [12.4, 23.0, 4, "98% Cl 3p"], [13.3, 23.9, 2, "49% Cl 3p, 22% C 2p"], [13.5, 28.4, 2, "46% C 2p, 41% H 1s"], [13.8, 27.6, 2, "45% Cl 3p, 37% C 2p"], [14.2, 21.9, 2, "66% Cl 3p"], [14.4, 25.4, 2, "38% C 2p, 38% Cl 3p"], [15.5, 23.9, 2, "51% C 2p, 20% H 1s"], [16.4, 24.1, 2, "62% C 2p, 28% H 1s"], [17.9, 19.2, 2, "35% Cl 3p, 24% Ge 4s"], [21.4, 32.7, 2, "37% C 2s, 32% H 1s"], [25.0, 14.9, 4, "86% Cl 3s"], [25.0, 34.1, 2, "56% C 2s, 25% H 1s"], [26.3, 12.7, 2, "70% Cl 3s"], [280.3, 435.5, 4, "99% C 1s", "DFT's"]], "BEB_cross_section_Å²": {"12 eV": 0.114, "15 eV": 2.24, "20 eV": 6.86, "30 eV": 13.2, "50 eV": 18.2, "70 eV": 18.9, "100 eV": 18.1, "200 eV": 13.9, "500 eV": 7.96, "1000 eV": 4.76}, "its_peak": {"eV": 69, "Å²": 18.9}, "BEB_rate_coefficient_for_Maxwellian_electrons_m³_per_s": {"kT = 2 eV": 2.9e-16, "kT = 3 eV": 3e-15, "kT = 5 eV": 2.3e-14, "kT = 10 eV": 1.3e-13}, "agreement": "Its first level, at 11.31 eV, is 3% above ωB97M-V's vertical ionisation energy without its spin–orbit shift. Its peak is 12% above that on Hartree–Fock's levels, and its rate at kT = 3 eV is 32% above theirs."}, "in_ωB97M-V": {"dipole_moment_D": 2.94, "mean_polarisability_Å³": 14.3}, "atoms_in_ωB97X-D3(BJ)_Å": "Ge 0.000 0.000 0.000; C 1.556 -2.325 -0.642; C 0.913 -1.101 -1.293; H 2.291 -2.032 0.111; H 0.807 -2.953 -0.154; H 2.067 -2.932 -1.392; H 0.170 -1.381 -2.044; H 1.653 -0.461 -1.780; Cl -1.540 -1.094 0.986; Cl -0.900 1.711 -0.891; Cl 1.344 0.691 1.503", "run_times": ["ωB97X-D3(BJ) relaxations of a neutral species, with its vibrations, and its single points in four functionals and with spin–orbit coupling, and its ions at that structure, its Hartree–Fock orbitals and its dipole in small fields, in PySCF (11 atoms): 775 s on 8 vCPUs (AMD EPYC).", "ωB97X-D3(BJ) single points of a neutral and its cation, with the neutral's Hartree–Fock orbitals and G0W0 levels, in PySCF (11 atoms): 193 s on 4 vCPUs (Intel Xeon)."]}